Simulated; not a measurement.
{"formula": "Ag2In2Te3S", "space_group": "C2", "property": "point defect", "of": {"defect": "Sn on In's site"}, "method": {"name": "HSE06 supercell at one k-point, with the atoms held where r²SCAN+rVV10 left them after a search in PBEsol, and corrected for its size", "program": "VASP 6.6.1, with our DFT code for the band gap and the permittivities, and pydefect 0.10.1 for the correction", "known_error": "Twenty donors' levels were 0.13 eV from measured ones on average, but the eight deeper than 0.1 eV were 0.3 off and the worst 1.2."}, "notes": ["Charges from +1 to −1 were calculated, in a supercell of 48 atoms whose images lie 11.8 Å apart. There, at one mean-value k-point, away from Γ, VASP relaxed eleven defect structures with PBEsol, and then, with r²SCAN+rVV10, the best at each charge that the defect held. A relaxation stops, often at its first step in the second functional, once it is predicted to gain under 4 meV more in the first or 8 meV in the second, and that gain is counted. One that runs out of steps may have up to 50 meV left. The size correction (after Kumagai and Oba) uses a static permittivity of 11.6 to 12.4 by axis.", "Only the nearest neighbours are listed, so longer bonds may be left out.", "The remaining notes are on the crystal's structure and ground state.", "r²SCAN+rVV10 puts Cu's and Ag's filled d levels too high, so such a compound's gap is typically 0.6 to 1.1 eV too narrow, and can close.", "With spin–orbit coupling a gap in r²SCAN+rVV10 is usually too narrow, so it needn't be nearer the real one than the gap without."], "values": {"host_band_gap_eV": 1.06, "stable_charges": [1, 0], "transition_levels": [{"charges": "+1/0", "above_valence_band_eV": 0.97, "below_conduction_band_eV": 0.09}]}, "structure": {"cell": {"a": 13.753, "b": 6.366, "c": 6.272, "beta": 116.12}, "sites": [["Ag", "4c", 0.1113, 0, 0.8247], ["In", "4c", 0.1216, 0.4691, 0.3816], ["Te", "2a", 0, 0.735, 0], ["Te", "4c", 0.248, 0.2225, 0.2353], ["S", "2b", 0, 0.2532, 0.5]], "relaxed_in": "r²SCAN+rVV10", "starting_structure": "a calculated one, made by putting other elements into a structure from the Materials Project or the Crystallography Open Database and relaxing it with the learned potential PET-OMat"}, "ground_state": {"method": "r²SCAN+rVV10", "program": "our DFT code", "energy_above_hull_meV_per_atom": 22, "magnetic_order": "none"}, "notes_on_the_results": {"notes": ["VASP then ran HSE06 on three of the defect's structures and on the perfect cell, with the atoms held. Those are the states that were stable in r²SCAN or might become so, and the hybrid hasn't tested any other charge. The valence-band top is the perfect cell's highest level, moved by r²SCAN's step from its k-point to the true top, and the gap of 1.1 eV is HSE06's by our DFT code. These values leave out spin–orbit coupling, which narrows the ground state's gap by 0.11 eV.", "As the Fermi level rises through the gap, the defect's charge goes from +1 to 0. (+1/0) lies 0.97 eV above the valence-band top and 0.09 eV below the conduction-band bottom. No negative state was found to be stable in the gap (though −1 misses by under 0.01 eV).", "Counting from the valence-band top, the study from r²SCAN+rVV10's energies, in the same gap, has (+1/0) at 0.90 eV; (0/−1) at 1.03 eV.", "At a charge of +1, it has 1 S at 2.47 Å and 3 Te at 2.79 Å, where In had 1 S at 2.52 Å and 3 Te at 2.79 Å. At a charge of 0, with one unpaired electron and 81% of the atoms' spin on one Sn, three Te and one S, it has 1 S at 2.61 Å and 3 Te at 2.89 Å, where In had 1 S at 2.52 Å and 3 Te at 2.79 Å."]}, "run_times": {"this_property": ["Our DFT code, r²SCAN single point, 2 runs (8 atoms): 9 s (36 k-points) and 50 s (147 k-points) on 4 vCPUs.", "Our DFT code, r²SCAN single point with band energies, 3 runs (8 atoms): from 18 s (96 k-points, bands at 5 k-points) to 88 s (96 k-points, bands at 141 k-points) on 4 vCPUs, summing to 2.1 min.", "Our DFT code, HSE06 single point with band energies (8 atoms, 60 k-points, bands at 1 k-point): 2.1 min on 16 vCPUs (AMD EPYC).", "Our DFT code, HSE06 single point (8 atoms, 60 k-points): 2.0 min on 16 vCPUs (AMD EPYC).", "Our DFT code, r²SCAN DFPT Γ-point phonons, permittivity and Born charges with their ground state (8 atoms, 147 k-points, further k-points of its own for the field's response): 9.1 min on 4 vCPUs (Intel Xeon 6975P-C).", "pydefect, finite-size charge corrections, 12 runs: 2 s each on 4 vCPUs (AMD EPYC), summing to 24 s.", "Its runs, timed or not, include those on the perfect crystal, and the semilocal search for the defect's structures."]}}